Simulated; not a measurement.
{"formula": "TaNb2Te4Se2", "space_group": "P3m1", "property": "orbital make-up of the electronic states", "method": {"name": "r²SCAN+rVV10, with Löwdin's projections of the states", "program": "our DFT code", "known_error": "In our tests on 61 crystals, our DFT code and VASP agreed within 0.05 eV on a centre and 1 point on a share nine times in ten, but another choice of orbitals often changes a share by 10 to 60% of itself, and typically moves a centre by 0.1 eV, or by 0.3 for an early metal's d and 0.7 for a metal's p."}, "notes": ["Our DFT code projects the states on free atoms' orbitals, made orthogonal by Löwdin's method, and our own script averages over energy, so counts and shares are approximate.", "A shell's centre is the mean energy of the middle 80% of its filled states, over all its element's atoms, and its marks are the means around their 10% and 90% points. Its count includes its share of the bonds, so a formally empty shell has one too.", "Energies are from the Fermi level, and states are counted down to −17 eV. A shell may have gaps between its marks, so its centre is a mean and needn't be a level. Weight in a distant band can pull a mark far out, and the centre too.", "Densities of states are of both spins, and are converged to about 5%, except beside narrow peaks and in dips. Those at the Fermi level are averaged over about 0.1 eV, so beside a steep edge they take in its tail.", "The rest of the states lies in shells that aren't named, such as most elements' outer s, or in no orbital, as between the atoms. Most metals' empty p shells aren't projected on, so their neighbours' counts and shares take in part of that weight.", "These states are calculated without spin–orbit coupling, which would split Se 4p, Ta 5d and Te 5p.", "The remaining notes are on the crystal's structure and ground state.", "r²SCAN+rVV10 can give a metal moments that are too large, or that the real one lacks, and can choose the wrong order."], "caution": "The crystal's structure or ground state is in some doubt; see the notes after the results.", "structure": {"cell": {"a": 3.603, "c": 21.283}, "sites": [["Ta", "1a", 0, 0, 0], ["Nb", "1a", 0, 0, 0.3474], ["Nb", "1b", "1/3", "2/3", 0.6815], ["Te", "1a", 0, 0, 0.5941], ["Te", "1a", 0, 0, 0.769], ["Te", "1b", "1/3", "2/3", 0.2598], ["Te", "1b", "1/3", "2/3", 0.4347], ["Se", "1b", "1/3", "2/3", 0.0762], ["Se", "1b", "1/3", "2/3", 0.9237]], "relaxed_in": "r²SCAN+rVV10", "starting_structure": "a calculated one from the Alexandria database"}, "values": {"filled_shells": {"Ta 5d": {"electrons_per_atom": 3.8, "centre_eV": null, "lower_mark_eV": null, "upper_mark_eV": -0.5}, "Nb 4d": {"electrons_per_atom": 4.3, "centre_eV": -2.25, "lower_mark_eV": -6.7, "upper_mark_eV": -0.5}, "Te 5s": {"electrons_per_atom": 1.8, "centre_eV": -11.04, "lower_mark_eV": -12.0, "upper_mark_eV": -7.0}, "Te 5p": {"electrons_per_atom": 4.1, "centre_eV": -2.67, "lower_mark_eV": -4.7, "upper_mark_eV": -0.7}, "Se 4p": {"electrons_per_atom": 4.4, "centre_eV": -3.26, "lower_mark_eV": -5.2, "upper_mark_eV": -1.4}}, "states_at_the_fermi_level_per_eV_per_atom": 0.36, "mean_states_per_eV_per_atom_in_ranges_from_the_fermi_level": {"−1.5 to 0 eV": 0.75, "−0.3 to 0 eV": 0.39, "0 to 0.3 eV": 0.43, "0 to 1.5 eV": 0.24}, "shares_at_the_fermi_level_percent": {"Ta 5d": 40, "Nb 4d": 33, "Te 5p": 14, "Se 4p": 7, "Te 5s": 1, "the rest": 6}, "states_at_the_fermi_level_per_eV_per_atom_of_its_element": {"Ta 5d": 1.28, "Nb 4d": 0.53, "Te 5s": 0.005, "Te 5p": 0.11, "Se 4p": 0.12}}, "ground_state": {"method": "r²SCAN+rVV10", "program": "our DFT code", "energy_above_hull_meV_per_atom": 40, "magnetic_order": "antiferromagnetic", "kind_of_order_is_decided_in_this_method": false}, "notes_on_the_results": {"notes": ["Part of Ta 5d lies far down, among the s bands, which pull its lower mark down to −8.4 eV, and can pull its centre too, which comes out at −3.01 eV, so neither is given as a value.", "Within 1.5 eV of the Fermi level the density of states, per eV and atom and averaged over about 0.1 eV, is highest (1.12) at −1.40 eV. Within 1.5 eV of the Fermi level it is lowest (0.036) at +1.15 eV.", "The remaining notes are on the crystal's structure and ground state.", "The magnetic order is undecided, since the lowest states are too close to rank with confidence."]}, "run_times": {"this_property": ["Our DFT code, r²SCAN+rVV10 single point with density of states (18 atoms, 363 k-points, 1,323-point k-mesh for the density of states, spin-polarised): 4.2 min on 16 vCPUs (AMD EPYC)."]}}